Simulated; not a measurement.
{"formula": "Cr2Co5Ir", "space_group": "Amm2", "property": "relaxed structure and formation energy", "method": {"name": "r²SCAN", "program": "dft", "known_error": "On magnetic metals in our tests, it missed measured formation enthalpies by 0.08 eV per atom and volumes by 2% on average. Its competing phases and elements may have used any of our builds. Put on one zero, their energies agreed within 0.13 meV per atom in nine of ten, but about one magnetic run in fifty ended in another state."}, "notes": ["A learned potential took the relaxation's first steps, and DFT finished it. No distortion of lower symmetry was looked for, except any that an order of spins or orbitals brings, so the crystal may be unstable against one.", "The values with spin–orbit coupling rest on a further run, with no atom moved and the spins started along c. All the others leave it out.", "The hull is built from a list of measured and predicted phases of these elements, in the same method. Most of those were relaxed by a learned potential and then loosely by DFT, which in a few left the potential's cell as it was.", "In our tests the cohesive energies of 22 transition metals missed by 0.4 eV per atom on average, and a compound carries its elements' errors in proportion.", "The states at the Fermi level are averaged over about 0.1 eV.", "A label such as Cr1 counts that element's sites, in the structure's order.", "The formation energy is relative to antiferromagnetic bcc Cr, ferromagnetic fcc Co (lower in r²SCAN than its usual form) and fcc Ir.", "Our list of phases has no other structure of this formula, so none was compared.", "r²SCAN puts the magnetic metals Cr, Fe and Co too low in energy beside many of their compounds, so one that has been made can seem unstable, most of all where that element is among its competing phases. In our tests, the formation energies of CoSb, Co₂P, Zr₂Co, HfCo₂, FeGe, FeSi and Cr₃Si lay about 0.1 to 0.2 eV per atom above measured ones, but those of Pt's alloys with Cr or Fe (CrPt₃, FePt, FePt₃ and Fe₃Pt) lay about as far below.", "r²SCAN can give a metal moments that are too large, or that the real one lacks, and can choose the wrong order."], "structure": {"cell": {"a": 4.126, "b": 5.101, "c": 8.888}, "sites": [["Cr", "2a", 0, 0, 0], ["Cr", "2b", 0.5, 0, 0.3344], ["Co", "2a", 0, 0, 0.5063], ["Co", "4d", 0, 0.2499, 0.2437], ["Co", "4e", 0.5, 0.2433, 0.585], ["Ir", "2b", 0.5, 0, 0.8307]], "relaxed_in": "r²SCAN", "before_relaxation": {"source": "a calculated one from the Open Quantum Materials Database", "space_group": "Amm2", "cell": {"a": 4.024, "b": 5.072, "c": 8.784}, "sites": [["Cr", "2a", 0, 0, 0], ["Cr", "2b", 0.5, 0, 0.3287], ["Co", "2a", 0, 0, 0.4929], ["Co", "4d", 0, 0.2422, 0.2396], ["Co", "4e", 0.5, 0.2495, 0.5775], ["Ir", "2b", 0.5, 0, 0.8255]]}}, "values": {"formation_energy_eV_per_atom": 0.048, "energy_above_hull_meV_per_atom": 111, "cohesive_energy_eV_per_atom": 4.67, "band_gap_eV": 0.0, "states_at_fermi_level_per_eV_per_atom": 0.57, "unenhanced_sommerfeld_coefficient_mJ_per_K2_per_mol_of_atoms": 1.34, "density_g_per_cm3": 10.49, "volume_Å3_per_atom": 11.69, "magnetic_order": "ferrimagnetic", "kind_of_order_is_decided_in_this_method": true, "net_moment_μB_per_formula_unit": 2.31, "formation_energy_with_spin_orbit_eV_per_atom": 0.047, "band_gap_with_spin_orbit_eV": 0.0, "states_at_fermi_level_with_spin_orbit_per_eV_per_atom": 0.58, "dimensions_of_bonding": 3, "is_polar": true, "nearest_neighbours_Å": {"Co–Co": 2.47, "Co–Ir": 2.51, "Cr–Co": 2.51}, "neighbours": {"Cr1": "10 Co at 2.51 to 2.61 Å and 2 Ir at 2.55 Å [anticuboctahedron]", "Cr2": "10 Co (2 at 2.55, 4 at 2.56 and 4 at 2.57 Å) and 2 Ir at 2.55 Å [anticuboctahedron]", "Co1": "8 Co (2 at 2.47, 4 at 2.51 and 2 at 2.66 Å) and 4 Cr (2 at 2.55 and 2 at 2.57 Å) [anticuboctahedron]", "Co2": "6 Co at 2.47 to 2.66 Å, 4 Cr (1 at 2.51, 2 at 2.56 and 1 at 2.61 Å) and 2 Ir at 2.55 Å [anticuboctahedron]", "Co3": "6 Co at 2.48 to 2.62 Å, 2 Ir at 2.51 and 2.61 Å and 4 Cr (1 at 2.55, 2 at 2.56 and 1 at 2.57 Å) [anticuboctahedron]", "Ir": "8 Co (2 at 2.51, 4 at 2.55 and 2 at 2.61 Å) and 4 Cr at 2.55 Å [anticuboctahedron]"}, "shortest_distances_of_other_pairs_Å": {"Cr–Cr": 3.6}, "lowest_mixture_of_other_formulas": [{"formula": "Co", "share_of_atoms": 0.625}, {"formula": "CrIr", "space_group": "Pmma", "share_of_atoms": 0.25, "formation_energy_eV_per_atom": -0.249, "structure_is_by_analogy": true}, {"formula": "Cr", "share_of_atoms": 0.125}], "energy_above_that_mixture_meV_per_atom": 111}, "run_times": {"relaxation_and_ground_state": ["The learned potential PET-OMat, first guess at the structure, which DFT may not use (8 atoms): 15 s on 4 vCPUs (Intel Xeon).", "r²SCAN single point (8 atoms, 96 k-points, spin-polarised): 2.3 min on 4 vCPUs (AMD EPYC).", "r²SCAN relaxation, 2 runs (spin-polarised): 22 s (8 atoms, 420 k-points, 7 steps) and 42 s (16 atoms, 210 k-points, 8 steps) on 16 vCPUs (AMD EPYC).", "r²SCAN single point, 17 runs (8 atoms, light settings): from 15 s (504 k-points) to 80 s (504 k-points, spin-polarised) on 4 vCPUs (AMD EPYC), summing to 12 min.", "r²SCAN single point, 36 runs (spin-polarised): from 14 s (8 atoms, 504 k-points, light settings) to 48 s (16 atoms, 448 k-points) on 16 vCPUs (AMD EPYC), summing to 14 min.", "r²SCAN single point with band energies (8 atoms, 1,000 k-points, bands at 382 k-points, spin-polarised): 42 s on 16 vCPUs (AMD EPYC).", "r²SCAN single point with density of states (8 atoms, 216 k-points, 1,728-point k-mesh for the density of states, spin-polarised): 22 s on 16 vCPUs (AMD EPYC).", "r²SCAN+SOC single point with density of states (8 atoms, 216 k-points, 1,728-point k-mesh for the density of states): 58 s on 16 vCPUs (AMD EPYC).", "Together these used 5.4 vCPU-hours."]}}